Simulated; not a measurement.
{"formula": "Sr3Ni3Cu", "space_group": "Cmcm", "property": "optical response and colour of a metal", "method": {"name": "r²SCAN", "program": "dft", "known_error": "In our tests on 21 metals, its reflectance near 633 nm missed the measured one by 4 percentage points in the median, but by 19 to 28 in copper, TiN and AuAl₂, and in an earlier test by 38 in VN."}, "notes": ["The spectrum is that of independent particles, without local fields or spin–orbit coupling. The free electrons' damping isn't calculated, but taken as 0.1 eV. The transitions between bands are smeared by 0.1 eV, and their lifetimes, which would smooth peaks and dips, are left out.", "A reflectance is a flat surface's at normal incidence, and the colour is that of its mirror reflection in daylight. They and ε are means over polarisations. The film is free-standing and has that mean ε, and the sunlight is AM1.5G. The sphere is far smaller than the wavelength, and a value for a range is a mean over photon energy. The dip is the lowest clear local minimum from 390 to 750 nm, and its place is only rough.", "The lowest plasmon is taken as the first energy at which ε₁ rises through zero with an ε₂ under 2, or under 5 if that zero is sharp. The strongest peak of energy loss can lie far higher."], "structure": {"cell": {"a": 4.377, "b": 10.71, "c": 13.099}, "sites": [["Sr", "4c", 0, 0.0205, 0.25], ["Sr", "8f", 0, 0.2673, 0.6035], ["Ni", "4c", 0, 0.3439, 0.25], ["Ni", "8f", 0, 0.4432, 0.0811], ["Cu", "4a", 0, 0, 0]], "relaxed_in": "r²SCAN", "starting_structure": "a calculated one from the Alexandria database"}, "values": {"unscreened_plasma_energy_of_free_electrons_eV": 2.58, "least_unscreened_plasma_energy_over_polarisations_eV": 2.37, "polarisation_of_plasmon_and_onset": "along c", "lowest_plasmon_eV": 7.5, "interband_onset_eV": null, "reflectance_percent": {"450 nm": 48, "550 nm": 50, "633 nm": 51, "650 nm": 51}, "permittivity_at_633_nm": {"ε1": -1.1, "ε2": 16}, "dip_in_reflectance": {"wavelength_nm": 510, "reflectance_percent": 47}, "interband_ε2": {"0.5 eV": 40, "0.75 eV": 34, "1 eV": 27, "1.25 eV": 24, "1.5 eV": 18, "2 eV": 15, "3 eV": 11, "5 eV": 3.1}, "plasmonic_quality_−ε1/ε2_at_633_nm": 0.07, "colour_CIELAB": {"L*": 76, "a*": 2, "b*": 2, "C*": 2}, "sunlight_absorbed_by_an_opaque_piece_percent": 46, "daylight_through_a_10_nm_film_percent": 32, "width_of_hyperbolic_range_eV": 0.0, "absorption_of_a_small_sphere_in_water_um2_per_um3": {"400 to 700 nm": 20, "700 to 1350 nm": 6.7}, "mean_interband_ε2_from_800_to_2500_nm": 28}, "ground_state": {"method": "r²SCAN", "program": "dft", "energy_above_hull_meV_per_atom": 106, "magnetic_order": "none"}, "notes_on_the_results": {"notes": ["The free electrons' plasma energy is 2.58 eV (2.4 along a, 2.4 along b and 2.9 along c). The plasmon is given for light polarised along c, where the crystal conducts best. With the transitions between bands, the lowest plasmon lies at 7.50 eV, where that polarisation's ε₁ rises through zero and ε₂, with the free electrons' part, is 1.5. By axis, the lowest plasmons are: 6.40 eV (a zero at 0.93 eV is too damped) along a, none under 8 eV (a zero at 0.50 eV is too damped) along b and 7.50 eV along c.", "For light polarised along c, the ε₂ of the transitions between bands is already over 1 at 0.3 eV, the lowest energy that is looked at, so no onset is given. A clear window, in which it stays under 1 just above the plasmon, is looked for only where the plasmon lies under 5 eV.", "At 633 nm, by axis, ε is −3.2 + 18i along a, 2.8 + 14i along b and −2.9 + 15i along c. Depending on the polarisation, it reflects 56% along a, 44% along b and 53% along c, a contrast of 12 points.", "The absorption of a small sphere of it in water has no strong, clear peak between 0.5 and 5 eV, but rises to 150 μm² per μm³ by 5 eV. The sphere's plasmon needs ε₁ near −3.5 and a small ε₂.", "From 0.51 eV to 3.15 eV, ε₁ is negative for one polarisation and positive for another, and that is the widest of several such stretches. But to count as hyperbolic it has to be larger in size than ε₂ in both, and no such range is 0.05 eV wide. Within that stretch it comes nearest at 1.56 eV, where ε is −3.7 + 19i along a, 4.8 + 15i along b and −6.9 + 17i along c."]}, "run_times": {"this_property": ["r²SCAN single point with independent-particle optics (14 atoms, 192 k-points, 251 bands, k·p interpolation between the k-points): 9.4 min on 4 vCPUs (Intel Xeon)."]}}